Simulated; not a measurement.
{"formula": "La2EuS4", "space_group": "I-42d", "property": "relaxed structure and formation energy", "method": {"name": "r²SCAN", "program": "dft", "known_error": "On compounds other than oxides and halides in our tests, it missed measured formation enthalpies by 0.06 eV per atom and volumes by 1.6% on average. Its competing phases and elements may have used any of our builds. Put on one zero, their energies agreed within 0.13 meV per atom in nine of ten, but about one magnetic run in fifty ended in another state."}, "notes": ["A learned potential took the relaxation's first steps, and DFT finished it. No distortion of lower symmetry was looked for, except any that an order of spins or orbitals brings, so the crystal may be unstable against one.", "The hull is built from a list of measured and predicted phases of these elements, in the same method. Most of those were relaxed by a learned potential and then loosely by DFT, which in a few left the potential's cell as it was.", "The relaxed crystal is itself among the listed phases, one from the Materials Project.", "r²SCAN can make the volume of a compound of divalent Eu 5% too small.", "r²SCAN can choose the wrong magnetic order, or give one to a crystal that really has none."], "caution": "Some of these results are doubtful; see the notes after them.", "structure": {"cell": {"a": 8.772, "c": 8.726}, "sites": [["La", "8d", 0.3705, 0.25, 0.125], ["Eu", "4a", 0, 0, 0], ["S", "16e", 0.0737, 0.1763, 0.304]], "relaxed_in": "r²SCAN", "before_relaxation": {"source": "a calculated one from the Alexandria database", "space_group": "I-42d", "cell": {"a": 8.756, "c": 8.717}, "sites": [["La", "8d", 0.3707, 0.25, 0.125], ["Eu", "4a", 0, 0, 0], ["S", "16e", 0.0744, 0.1756, 0.3036]]}}, "values": {"formation_energy_eV_per_atom": -2.514, "energy_above_hull_meV_per_atom": 0, "cohesive_energy_eV_per_atom": 5.64, "band_gap_eV": 0.38, "gap_is_direct": false, "least_direct_gap_eV": 0.39, "density_g_per_cm3": 5.52, "volume_Å3_per_atom": 23.98, "magnetic_order": "ferromagnetic", "kind_of_order_is_decided_in_this_method": false, "net_moment_μB_per_formula_unit": 7.0, "dimensions_of_bonding": 3, "is_polar": false, "nearest_neighbours_Å": {"La–S": 2.92, "Eu–S": 2.95}, "neighbours": {"La": "8 S at 2.92 to 3.16 Å", "Eu": "8 S (4 at 2.95 and 4 at 3.14 Å)", "S": "4 La at 2.92 to 3.16 Å and 2 Eu at 2.95 and 3.14 Å"}, "lowest_mixture_of_other_formulas": [{"formula": "La2S3", "space_group": "Pnma", "share_of_atoms": 0.714, "formation_energy_eV_per_atom": -2.517, "structure_is_from": "the Materials Project"}, {"formula": "EuS", "space_group": "Fm-3m", "share_of_atoms": 0.286, "formation_energy_eV_per_atom": -2.456, "structure_is_from": "the Materials Project"}], "energy_above_that_mixture_meV_per_atom": -15}, "notes_on_the_results": {"notes": ["Through its 8 S, La shares faces with 4 La and 4 Eu, edges with 4 La, and corners with 4 La and 4 Eu. Through its 8 S, Eu shares faces with 8 La, edges with 4 Eu, and corners with 8 La.", "The formation energy is relative to double hcp La, distorted bcc Eu (antiferromagnetic in r²SCAN) and orthorhombic S₈.", "Learned potentials relaxed some other structures of this formula and put them higher, and DFT didn't calculate them, so one may still be lower. The nearest is in space group Pnma, and is estimated to lie about 55 meV per atom higher.", "The magnetic order is undecided, since the lowest states are too close to rank with confidence.", "The gap depends on the order: in r²SCAN and on the same k-points, another state, with opposed spins and no net moment, has a gap that is 0.10 eV wider.", "The band gap is indirect, from the zone-boundary point k = (1, 0, 0) to Γ. Both edges of the gap belong to the majority spin. The least direct gap within one spin lies at Γ. r²SCAN puts europium's filled 4f states too high, so the real gap may be much wider than r²SCAN's. Here k is in the reciprocal axes of the conventional cell."]}, "run_times": {"relaxation_and_ground_state": ["The learned potential PET-OMat, first guess at the structure, which DFT may not use (14 atoms): 8 s on 4 vCPUs (AMD EPYC).", "r²SCAN single point, 5 runs (spin-polarised): from 10 s (14 atoms, 32 k-points, light settings) to 37 s (28 atoms, 16 k-points, light settings) on 4 vCPUs, summing to 1.9 min.", "r²SCAN single point, 4 runs (spin-polarised): from 8 s (28 atoms, 16 k-points, light settings) to 77 s (28 atoms, 108 k-points) on 16 vCPUs (AMD EPYC), summing to 1.8 min.", "r²SCAN relaxation (14 atoms, 4×4×4 k-mesh, spin-polarised, 5 steps): 24 s on 16 vCPUs (Intel Xeon).", "r²SCAN single point with band energies, 2 runs (14 atoms, 6×6×6 k-mesh, spin-polarised): 16 s (bands at 15 k-points) and 29 s (bands at 60 k-points) on 16 vCPUs (AMD EPYC).", "Together these used 55 vCPU-minutes."]}}